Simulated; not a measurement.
{"formula": "Bi12TiO20", "space_group": "I23", "property": "the gap and the moments in HISS, a hybrid with two range separations", "method": {"name": "a middle-range hybrid, starting from the crystal as relaxed in r²SCAN", "program": "dft", "run_in": "HISS", "in_general": "HISS has exact exchange only at middle range (Lucero et al., 2012). Spin–orbit coupling and zero-point motion are left out. Allowing for those, in our tests it usually beat HSE06 in main-group semiconductors above 1.5 eV (tetrahedral ones mostly within 0.3), copper and silver halides, and wide-gap ionic crystals, though there it stays too narrow. Narrower gaps were too wide, and transition-metal oxides' by up to 3 eV. The DFT code gives the levels and the moments, and our own scripts find the band edges among them.", "caveats": ["Spin–orbit coupling, which is left out, may narrow this gap. In our tests on 266 insulators with bismuth, pooled over methods from PBE and r²SCAN to hybrids and G₀W₀, it took 0.45 eV off the gap in the median, and up to 1.7.", "The authors of HISS fitted its three parameters partly to the band gaps of a small set of solids, and this crystal may have been among them."]}, "notes": ["The DFT code calculated the crystal as relaxed in r²SCAN, with no atom moved, in HISS, which has exact exchange only at middle range, on PBE: at most 36%, where two electrons are 0.8 Å apart, and none where they meet or are far apart."], "values": {"band_gap_by_HISS_in_eV": 4.04, "excess_of_the_least_direct_gap_over_the_band_gap_by_HISS_in_eV": 0.43}, "structure": {"cell": {"a": 10.217}, "sites": [["Bi", "24f", 0.0159, 0.1769, 0.3189], ["Ti", "2a", 0, 0, 0], ["O", "8c", 0.1932, 0.1932, 0.1932], ["O", "8c", 0.3967, 0.3967, 0.3967], ["O", "24f", 0.0125, 0.3667, 0.7478]], "relaxed_in": "r²SCAN", "starting_structure": "a calculated one from the Materials Project"}, "notes_on_the_results": {"notes": ["Band gap (HISS): 4.04 eV, indirect, from Γ to H. The least direct gap is 4.47 eV, at a point near k = (0.59, 0.03, 0). Spin–orbit coupling, which is left out, may narrow this gap. In our tests on 266 insulators with bismuth, pooled over methods from PBE and r²SCAN to hybrids and G₀W₀, it took 0.45 eV off the gap in the median, and up to 1.7. r²SCAN's own gap is 2.86 eV, and its least direct gap is 3.26 eV. Here k is in the reciprocal axes of the conventional cell."]}, "run_times": {"this_calculation": ["HISS single point with band energies (33 atoms, 3×3×3 k-mesh, bands at 4 k-points): 9.7 min on 16 vCPUs (Intel Xeon)."]}}